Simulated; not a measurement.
{"formula": "Sc2ZnSi2", "space_group": "P4/mbm", "property": "relaxed structure and formation energy", "method": {"name": "r²SCAN", "program": "dft", "known_error": "On alloys and other crystals with few anions or none in our tests, it missed measured formation enthalpies by 0.05 eV per atom and volumes by 1.5% on average. Its competing phases and elements may have used one too. Put on one zero, their energies agreed within 0.13 meV per atom in nine of ten, but about one magnetic run in fifty ended in another state."}, "notes": ["A learned potential took the relaxation's first steps, and DFT finished it. No distortion of lower symmetry was looked for, except any that an order of spins or orbitals brings, so the crystal may be unstable against one.", "The hull is built from a list of measured and predicted phases of these elements, in the same method. Most of those were relaxed by a learned potential and then loosely by DFT, which in a few left the potential's cell as it was.", "In our tests the cohesive energies of 22 transition metals missed by 0.4 eV per atom on average, and a compound carries its elements' errors in proportion.", "The states at the Fermi level are averaged over about 0.1 eV.", "The formation energy is relative to hcp Sc (ferromagnetic in r²SCAN, unlike the real metal; the moments lower it by about 40 meV per atom), hcp Zn and diamond Si.", "Our list of phases has no other structure of this formula, so none was compared."], "structure": {"cell": {"a": 6.543, "c": 4.017}, "sites": [["Sc", "4g", 0.1749, 0.6749, 0], ["Zn", "2b", 0, 0, 0.5], ["Si", "4h", 0.3745, 0.8745, 0.5]], "relaxed_in": "r²SCAN", "before_relaxation": {"source": "a calculated one from the Open Quantum Materials Database", "space_group": "P4/mbm", "cell": {"a": 6.566, "c": 4.007}, "sites": [["Sc", "4g", 0.1747, 0.6747, 0], ["Zn", "2b", 0, 0, 0.5], ["Si", "4h", 0.3744, 0.8744, 0.5]]}}, "values": {"formation_energy_eV_per_atom": -0.703, "energy_above_hull_meV_per_atom": 5, "cohesive_energy_eV_per_atom": 4.48, "band_gap_eV": 0.0, "states_at_fermi_level_per_eV_per_atom": 0.25, "unenhanced_sommerfeld_coefficient_mJ_per_K2_per_mol_of_atoms": 0.58, "density_g_per_cm3": 4.08, "volume_Å3_per_atom": 17.19, "magnetic_order": "none", "dimensions_of_bonding": 3, "is_polar": false, "nearest_neighbours_Å": {"Si–Si": 2.32, "Zn–Si": 2.58, "Sc–Si": 2.73}, "neighbours": {"Sc": "6 Si (2 at 2.73 and 4 at 2.83 Å), 4 Zn at 3.14 Å and 5 Sc (1 at 3.24 and 4 at 3.42 Å)", "Zn": "4 Si at 2.58 Å and 8 Sc at 3.14 Å [cuboctahedron]", "Si": "1 Si at 2.32 Å, 2 Zn at 2.58 Å and 6 Sc (2 at 2.73 and 4 at 2.83 Å)"}, "lowest_mixture_of_other_formulas": [{"formula": "ScSi", "space_group": "Cmcm", "share_of_atoms": 0.5, "formation_energy_eV_per_atom": -0.87, "structure_is_from": "the Materials Project"}, {"formula": "Sc3Zn4Si2", "space_group": "P-62m", "share_of_atoms": 0.45, "formation_energy_eV_per_atom": -0.606, "structure_is_by_analogy": true}, {"formula": "Si", "share_of_atoms": 0.05}], "energy_above_that_mixture_meV_per_atom": 5}, "notes_on_the_results": {"notes": ["The relaxed crystal is itself among the listed phases, one from OQMD.", "No lower state came from starting with parallel spins.", "Its electrons could fill whole bands, but these overlap the next by at least 1.55 eV."]}, "run_times": {"relaxation_and_ground_state": ["The learned potential PET-MAD, first guess at the structure, which DFT may not use (10 atoms): 16 s on 4 vCPUs (AMD EPYC).", "r²SCAN single point, 5 runs (10 atoms): from 8 s (180 k-points, light settings) to 16 s (504 k-points) on 4 vCPUs (AMD EPYC), summing to 64 s.", "r²SCAN relaxation (10 atoms, 216 k-points, 4 steps): 21 s on 4 vCPUs (AMD EPYC).", "r²SCAN relaxation (10 atoms, 504 k-points, 4 steps): 11 s on 16 vCPUs (AMD EPYC).", "r²SCAN single point with band energies (10 atoms, 250 k-points, bands at 128 k-points): 8 s on 16 vCPUs (AMD EPYC).", "Together these used 12 vCPU-minutes."]}}